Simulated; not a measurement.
{"formula": "Pu2TeF4", "space_group": "R-3m", "property": "Bader charges", "method": {"name": "r²SCAN+U (U = 1 eV on Pu), with Bader's analysis of the density", "program": "our DFT code", "known_error": "In our tests on over 100 crystals, our DFT code's and VASP's mean charges of an element differed by 0.01 e in the median, and by about 0.3 e at most, in perchlorates, where our DFT code's match a calculation with all the electrons."}, "notes": ["A Bader charge is not an oxidation state: in a salt it's usually smaller, and in an alloy it also counts how the atoms share the space.", "Our own script averages the atoms' charges, and gives any maximum of the density on a bond between two like atoms of a non-metal or metalloid to those atoms.", "The values leave out spin–orbit coupling.", "The remaining notes are on the crystal's structure and ground state.", "r²SCAN+U can choose the wrong magnetic order, or give one to a crystal that really has none."], "caution": "The crystal's structure or ground state is in some doubt; see the notes after the results.", "values": {"mean_charges_e": {"Pu": 2.18, "Te": -1.15, "F": -0.8}, "mean_basin_volumes_Å3": {"Pu": 18.3, "Te": 37.3, "F": 11.6}}, "structure": {"cell": {"a": 4.168, "c": 24.002}, "sites": [["Pu", "6c", 0, 0, 0.2386], ["Te", "3a", 0, 0, 0], ["F", "6c", 0, 0, 0.1398], ["F", "6c", 0, 0, 0.4364]], "relaxed_in": "r²SCAN+U (U = 1 eV on Pu)", "starting_structure": "a calculated one from the Alexandria database"}, "ground_state": {"method": "r²SCAN+U", "program": "our DFT code", "energy_above_hull_meV_per_atom": 8, "magnetic_order": "antiferromagnetic", "kind_of_order_is_decided_in_this_method": false}, "notes_on_the_results": {"notes": ["The remaining notes are on the crystal's structure and ground state.", "The ground state's moments on plutonium are the spins alone, without the orbital moments that spin–orbit coupling brings. The real moments on plutonium, and their order, may be quite different, or they may vanish.", "The magnetic order is undecided, since the lowest states are too close to rank with confidence.", "The gap depends on the order: in r²SCAN+U and on the same k-points, another state, with a net moment of 10.0 μB per formula unit, has a gap that is 0.38 eV narrower."]}, "run_times": {"this_property": ["Our DFT code, r²SCAN+U single point with Bader charges (14 atoms, 196 k-points, spin-polarised): 21 s on 16 vCPUs (Intel Xeon)."]}}